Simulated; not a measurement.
{"formula": "La3YSn12", "space_group": "P4/mmm", "property": "Bader charges", "method": {"name": "r²SCAN, with Bader's analysis of the density", "program": "our DFT code", "known_error": "In our tests on over 100 crystals, our DFT code's and VASP's mean charges of an element differed by 0.01 e in the median, and by about 0.3 e at most, in perchlorates, where our DFT code's match a calculation with all the electrons."}, "notes": ["A Bader charge is not an oxidation state: in a salt it's usually smaller, and in an alloy it also counts how the atoms share the space.", "Our own script averages the atoms' charges, and gives any maximum of the density on a bond between two like atoms of a non-metal or metalloid to those atoms.", "Electrons between the atoms, as in an electride, count as an atom's unless the density has a maximum there.", "The values leave out spin–orbit coupling.", "The remaining notes are on the crystal's structure and ground state.", "r²SCAN puts grey tin, the reference for Sn, about 0.1 eV per atom too far below white tin, the metal (against the real difference in Mehl et al., arXiv:2010.07168). So a metal's formation energy can be about 0.1 eV too high for each Sn atom, as our fit to measured intermetallics also finds, with a wide scatter. That changes its energy above the hull only where elemental Sn is a competing phase."], "structure": {"cell": {"a": 4.79, "c": 18.964}, "sites": [["La", "1a", 0, 0, 0], ["La", "2g", 0, 0, 0.2525], ["Y", "1b", 0, 0, 0.5], ["Sn", "1c", 0.5, 0.5, 0], ["Sn", "1d", 0.5, 0.5, 0.5], ["Sn", "2h", 0.5, 0.5, 0.2525], ["Sn", "4i", 0, 0.5, 0.1265], ["Sn", "4i", 0, 0.5, 0.3798]], "relaxed_in": "r²SCAN", "starting_structure": "a calculated one from the Alexandria database"}, "values": {"mean_charges_e": {"La": 1.34, "Y": 1.57, "Sn": -0.47}, "mean_basin_volumes_Å3": {"La": 22.9, "Y": 17.3, "Sn": 29.1}}, "ground_state": {"method": "r²SCAN", "program": "our DFT code", "energy_above_hull_meV_per_atom": 20, "magnetic_order": "none"}, "run_times": {"this_property": ["Our DFT code, r²SCAN single point with Bader charges (16 atoms, 484 k-points): 29 s on 16 vCPUs (AMD EPYC)."]}}